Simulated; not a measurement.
{"formula": "Ca6NiAg2", "space_group": "P2_1/c", "property": "orbital make-up of the electronic states", "method": {"name": "r²SCAN, with Löwdin's projections of the states", "program": "our DFT code", "known_error": "In our tests on 61 crystals, our DFT code and VASP agreed within 0.05 eV on a centre and 1 point on a share nine times in ten, but another choice of orbitals often changes a share by 10 to 60% of itself, and typically moves a centre by 0.1 eV, or by 0.3 for an early metal's d and 0.7 for a metal's p."}, "notes": ["Our DFT code projects the states on free atoms' orbitals, made orthogonal by Löwdin's method, and our own script averages over energy, so counts and shares are approximate.", "A shell's centre is the mean energy of the middle 80% of its filled states, over all its element's atoms, and its marks are the means around their 10% and 90% points. Its count includes its share of the bonds, so a formally empty shell has one too.", "Energies are from the Fermi level, and states are counted down to −12 eV. A shell may have gaps between its marks, so its centre is a mean and needn't be a level. Weight in a distant band can pull a mark far out, and the centre too.", "Densities of states are of both spins, and are converged to about 5%, except beside narrow peaks and in dips. Those at the Fermi level are averaged over about 0.1 eV, so beside a steep edge they take in its tail.", "The empty d shell of Ca is projected on for the shares, and not for the counts.", "The d shell of Ca is wide enough to take in part of the neighbours' states, so its weight at the Fermi level can be too high."], "caution": "Some of these results are doubtful; see the notes after them.", "values": {"filled_shells": {"Ni 3d": {"electrons_per_atom": 9.2, "centre_eV": -1.61, "lower_mark_eV": -1.8, "upper_mark_eV": -1.4}, "Ag 4d": {"electrons_per_atom": 9.9, "centre_eV": -5.05, "lower_mark_eV": -5.1, "upper_mark_eV": -5.0}}, "states_at_the_fermi_level_per_eV_per_atom": 0.54, "mean_states_per_eV_per_atom_in_ranges_from_the_fermi_level": {"−1.5 to 0 eV": 0.59, "−0.3 to 0 eV": 0.55, "0 to 0.3 eV": 0.65, "0 to 1.5 eV": 0.93}, "shares_at_the_fermi_level_percent": {"Ca 3d": 50, "Ni 3d": 3, "Ag 4d": 1, "the rest": 46}, "states_at_the_fermi_level_per_eV_per_atom_of_its_element": {"Ca 3d": 0.41, "Ni 3d": 0.15, "Ag 4d": 0.019}}, "structure": {"cell": {"a": 6.871, "b": 7.966, "c": 12.152, "beta": 123.18}, "sites": [["Ca", "4e", 0.0958, 0.1877, 0.4406], ["Ca", "4e", 0.2748, 0.6692, 0.4388], ["Ca", "4e", 0.3839, 0.033, 0.2502], ["Ni", "2a", 0, 0, 0], ["Ag", "4e", 0.1861, 0.1166, 0.742]], "relaxed_in": "r²SCAN", "starting_structure": "a calculated one from the Alexandria database"}, "ground_state": {"method": "r²SCAN", "program": "our DFT code", "energy_above_hull_meV_per_atom": 47, "magnetic_order": "none"}, "notes_on_the_results": {"notes": ["Within 1.5 eV of the Fermi level the density of states, per eV and atom and averaged over about 0.1 eV, is highest (2.17) at the lower end of that range. Within 1.5 eV of the Fermi level it is lowest (0.45) at −0.40 eV.", "The rest of the states lies in shells that aren't named, such as most elements' outer s, or in no orbital, as between the atoms. At the Fermi level it is so large that the named shells are a poor description. Most metals' empty p shells aren't projected on, so their neighbours' counts and shares take in part of that weight."]}, "run_times": {"this_property": ["Our DFT code, r²SCAN single point with density of states, 2 runs (18 atoms, 100 k-points, 630-point k-mesh for the density of states): 1.7 to 1.9 min each on 16 vCPUs (AMD EPYC).", "Of these, the runs added for the analysis of the shells (methods run: r²SCAN) used 30 vCPU-minutes.", "Of these, the runs added for the analysis of the Fermi level (methods run: r²SCAN) used 28 vCPU-minutes.", "A calculation may also rest on runs that weren't added for it."]}}